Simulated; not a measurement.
{"formula": "AgPbAsS3", "space_group": "P2_1/c", "property": "doping limits", "method": {"name": "r²SCAN supercells of the charged native defects, at one k-point, corrected for their size, and set against HSE06's band edges", "program": "VASP 6.6.1, with our DFT code for the band edges and the permittivity, and pydefect 0.10.1 for the correction", "known_error": "Where two crystals' limits differed by 0.75 eV or more, the one with the lower value had reached the higher measured carrier density in 26 of 26 p-type pairs, mostly against three oxides, and 36 of 47 n-type ones, and in wide gaps the limits can be too hopeful by 0.7 eV or more."}, "notes": ["The limits are from vacancies of Ag, Pb, As and S; the vacancy of a whole AsS₃ ion; interstitial Ag, Pb, As and S; the antisites S on Ag, S on Pb, S on As, Ag on S, Pb on Ag, Pb on As, As on Ag, As on Pb, Ag on Pb, Ag on As, Pb on S and As on S. Net charges are in brackets, with any spin. With its electrons paired, each is taken at its usual charges, or, if it has none, at growing charges of both signs, up to one that is too great for it, and beyond 4 only as far as its ions' full charges lead. Unpaired electrons are tried where one of those states has a level for them. A listed state needn't be the defect's stable one anywhere in the gap, and at a high charge may include carriers that the host traps beside it. No molecular ion was calculated as an interstitial. The supercell has 48 atoms, and its images lie 9.6 Å apart. There, at one mean-value k-point, away from Γ, VASP relaxed 96 defect structures with PBEsol, and then, with r²SCAN, each defect's best at each charge that it held. A relaxation stops, often at its first step in the second functional, once it is predicted to gain under 4 meV more in the first or 8 meV in the second, and that gain is counted. One that runs out of steps may have up to 50 meV left. The size correction (after Kumagai and Oba) uses a static permittivity of 19 to 32 by axis.", "A limit is the Fermi level at which the first of these native defects costs nothing, and says nothing of whether a dopant dissolves or is shallow.", "The remaining notes are on the crystal's structure and ground state.", "r²SCAN puts Cu's and Ag's filled d levels too high, so such a compound's gap is typically 0.6 to 1.1 eV too narrow, and can close.", "With spin–orbit coupling a gap in r²SCAN is usually too narrow, so it needn't be nearer the real one than the gap without."], "caution": "The crystal's structure or ground state is in some doubt; see the notes after the results.", "structure": {"cell": {"a": 6.045, "b": 12.667, "c": 7.417, "beta": 90.12}, "sites": [["Ag", "4e", 0.1931, 0.2367, 0.3909], ["Pb", "4e", 0.2581, 0.5877, 0.3393], ["As", "4e", 0.2729, 0.5937, 0.8488], ["S", "4e", 0.0958, 0.1277, 0.6556], ["S", "4e", 0.2794, 0.0497, 0.1636], ["S", "4e", 0.381, 0.7159, 0.6434]], "relaxed_in": "r²SCAN", "starting_structure": "a measured one from the Crystallography Open Database"}, "values": {"host_band_gap_eV": 2.09, "p_type_limit_above_valence_band_eV": null, "n_type_limit_below_conduction_band_eV": null, "growth_for_these_limits": "the best for each doping"}, "ground_state": {"method": "r²SCAN", "program": "our DFT code", "energy_above_hull_meV_per_atom": 0, "magnetic_order": "none"}, "notes_on_the_results": {"notes": ["Aligned by the mean electrostatic potential, HSE06's valence-band top lies 0.37 eV below r²SCAN's, and its conduction-band bottom 0.14 eV above r²SCAN's, whose gap is 1.58 eV with the supercell's settings. These values leave out spin–orbit coupling, which narrows the ground state's gap by 0.20 eV. The chemical potentials are bounded by the crystal's competing phases, calculated in our DFT code with r²SCAN at 0 K. Any lower form of its own formula is ignored.", "p-type limit: not settled, since the whole cell rearranged around interstitial Pb (4+), interstitial As (5+), Pb on Ag (3+) and As on Ag (4+), which might pin first. The structures that did settle put it at 0.13 eV or more, counted from the valence-band top into the gap. With the Fermi level at that value, Pb on Ag (+) and As on Pb (+) cost nothing. This is with chemical potentials, counted from the elements at 0 K, of −0.24 eV for Ag, −1.35 eV for Pb, −0.48 eV for As and 0.00 eV for S, in equilibrium with elemental S and solid Ag₃AsS₄ from the Materials Project.", "In that growth, with the Fermi level at the valence-band top, the formation energies, in the order in which the donors would pin it, are −0.13 eV for Pb on Ag (+), −0.13 eV for As on Pb (+), −0.19 eV for the S vacancy (2+), −0.28 eV for As on Pb (3+), −0.04 eV for S on As (+), −0.06 eV for As on Ag (2+), 0.01 eV for interstitial Ag (+), 0.09 eV for As on Pb (2+, spin 1/2), 0.22 eV for the AsS₃ vacancy (3+), 0.38 eV for Ag on S (3+), 0.32 eV for interstitial Pb (2+), 0.56 eV for S on Pb (3+, spin 1/2), 0.91 eV for S on Ag (3+), 0.67 eV for S on Ag (2+, spin 1/2), 1.01 eV for interstitial As (3+), 0.70 eV for S on Pb (2+), 0.79 eV for Ag on S (2+, spin 1/2), 0.44 eV for S on Ag (+), 0.90 eV for interstitial As (2+, spin 1/2), 0.55 eV for Ag on S (+), 0.62 eV for the S vacancy (+, spin 1/2), 0.85 eV for As on Ag (+, spin 1/2), 1.81 eV for the AsS₃ vacancy (2+, spin 1/2), 1.05 eV for interstitial As (+), 1.16 eV for S on Pb (+, spin 1/2), 1.68 eV for Pb on As (+) and 1.72 eV for interstitial Pb (+, spin 1/2). Where a defect costs more at a greater charge, by these energies it never takes that charge with the Fermi level in the gap. Pb on Ag (+) has 6 S at 2.81 to 3.39 Å, where Ag had 5 S at 2.47 to 3.42 Å.", "n-type limit: not settled, since the whole cell rearranged around one form of Ag on As (2−), which might pin first. The structures that did settle put it at 0.82 eV or more, counted from the conduction-band bottom into the gap. With the Fermi level at that value, the Pb vacancy (2−) and Ag on Pb (−) cost nothing. This is with chemical potentials, counted from the elements at 0 K, of −0.10 eV for Ag, −1.02 eV for Pb, −0.02 eV for As and −0.31 eV for S, in equilibrium with solid As₄S₄ from the Materials Project and solid PbS from the Materials Project.", "In that growth, with the Fermi level at the conduction-band bottom, the formation energies, in the order in which the acceptors would pin it, are −1.65 eV for the Pb vacancy (2−), −0.82 eV for Ag on Pb (−), −0.72 eV for the Ag vacancy (−), −1.08 eV for the As vacancy (3−), −0.32 eV for Pb on As (−), −0.40 eV for Ag on As (2−), −0.33 eV for interstitial S (2−), −0.07 eV for As on S (−), 0.32 eV for the S vacancy (2−), 0.45 eV for the As vacancy (2−, spin 1/2), 1.48 eV for Ag on S (4−, spin 1/2), 1.19 eV for Ag on S (3−), 0.66 eV for Ag on As (−, spin 1/2), 1.54 eV for Pb on S (2−), 1.57 eV for Ag on S (2−, spin 1/2), 0.84 eV for the S vacancy (−, spin 1/2), 0.88 eV for interstitial S (−, spin 1/2), 1.19 eV for Ag on S (−) and 2.29 eV for Pb on S (−, spin 1/2). Where a defect costs more at a greater charge, by these energies it never takes that charge with the Fermi level in the gap. For a lower form of Ag on S (3−) and a lower form of Pb on S (2−) there is only a rough estimate from PBEsol, by which each would pin the Fermi level later. Around the Pb vacancy (2−), its 6 nearest S (at first 2.84 to 3.29 Å away) move by up to 0.3 Å outwards and 0.2 Å inwards.", "The AsS₃ vacancy (4+) and the Pb vacancy (−) are left out, since each doesn't hold that charge here, and takes electrons from the valence band or from distant atoms. Pb on S (3−) is left out, since it doesn't hold that charge here, and gives electrons to the conduction band or to distant atoms. Whether a defect holds a charge was tested only in PBEsol or r²SCAN, so a state that is left out might be held with the Fermi level between r²SCAN's band edge and HSE06's. A hole or an electron in a wide orbital that is made of a band's own states is taken to move with that band's edge from r²SCAN to HSE06. The formation energies above include that change, which is 0.73 eV for interstitial As (3+), 0.37 eV for interstitial As (2+, spin 1/2), 0.73 eV for S on Ag (3+), 0.37 eV for S on Ag (2+, spin 1/2), 0.37 eV for S on Pb (+, spin 1/2), 0.73 eV for Pb on As (+), 0.37 eV for As on Pb (2+, spin 1/2) and 0.37 eV for the As vacancy (2−, spin 1/2).", "The remaining notes are on the crystal's structure and ground state.", "The ground state's band edges weren't searched for again with spin–orbit coupling, so its gap with that may be too wide."]}, "run_times": {"this_property": ["Our DFT code, r²SCAN single point (24 atoms, 18 k-points): 18 s on 4 vCPUs (Intel Xeon).", "Our DFT code, HSE06 single point with band energies (24 atoms, 18 k-points, bands at 3 k-points): 1.7 min on 32 vCPUs (Intel Xeon).", "Our DFT code, r²SCAN single point with band energies (24 atoms, 32 k-points, bands at 4 k-points): 9 s on 16 vCPUs (Intel Xeon).", "Our DFT code, r²SCAN DFPT Γ-point phonons, permittivity and Born charges with their ground state (24 atoms, 36 k-points, further k-points of its own for the field's response): 3.0 min on 16 vCPUs (Intel Xeon).", "pydefect, finite-size charge corrections, 142 runs: 2 to 4 s each on 4 vCPUs, summing to 5.6 min.", "Its runs, timed or not, include those on the perfect crystal, and any on an element, but not those behind its hull of competing phases."]}}